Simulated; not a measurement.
{"formula": "BaY2S4", "space_group": "Pnma", "property": "phonon spectrum", "method": {"name": "harmonic phonons by finite displacements in r²SCAN+rVV10", "program": "The DFT code for the forces and phonopy 4.13 for the interpolation, with our own scripts for the force constants and sums", "known_error": "In our tests of r²SCAN on insulators without moments, the highest optical frequency at Γ, without any longitudinal shift, was typically 1.3% from the measured one (91 crystals) and the entropy at 298 K 1.2% (62), with nine in ten within about 6 and 4%, but one soft polar mode was 30% too low."}, "notes": ["The force constants are from frozen waves at 9 distinct wavevectors, on a superlattice that is at least 16 Å across.", "The LO–TO splitting is from Born charges and ε∞ found by perturbation theory with r²SCAN.", "The optical frequencies at Γ are without the shift of the longitudinal modes.", "The sums over the modes are given whether or not the crystal survives to each temperature, and leave out anharmonicity and thermal expansion.", "An instability between the calculated wavevectors could be missed, as could a weak one to a uniform strain.", "The Debye temperature is that of a Debye spectrum with the same mean frequency, and can lie far from the usual one, which rests on the sound waves.", "The dispersion's lines are in the reciprocal axes of the conventional cell, and run from Γ up to the wave that doubles the primitive cell. A point with * is interpolated, which is least sure for the lowest branches, and can make a real mode imaginary. At ζ = 0 the longitudinal modes have their shift for that direction.", "Wavevectors q are in the reciprocal axes of the conventional cell.", "The remaining notes are on the crystal's structure and ground state.", "The gap in r²SCAN+rVV10 is typically 20 to 30% too narrow, by our tests."], "values": {"has_imaginary_modes": false, "highest_frequency_cm-1": 349, "optical_frequencies_at_gamma_cm-1": [51, 57, 58, 61, 64, 66, 67, 71, 74, 75, 78, 81, 86, 86, 86, 86, 89, 93, 94, 97, 108, 111, 115, 119, 124, 127, 136, 148, 148, 150, 150, 151, 153, 158, 159, 171, 175, 192, 196, 203, 205, 206, 207, 207, 208, 208, 215, 215, 218, 220, 220, 222, 222, 224, 224, 226, 227, 227, 228, 230, 231, 231, 232, 239, 243, 253, 259, 260, 262, 264, 282, 286, 287, 294, 302, 308, 315, 323, 327, 331, 336], "highest_longitudinal_frequency_at_gamma_cm-1": 349, "frequencies_at_zone_boundary_cm-1": {"q = (0, 0, 1/2)": [30, 30, 35, 35, 59, 59, 64, 64, 70, 70, 71, 71, 72, 72, 79, 79, 83, 83, 88, 88, 95, 95, 100, 100, 108, 108, 125, 125, 129, 129, 144, 144, 154, 154, 158, 158, 161, 161, 171, 171, 198, 198, 204, 204, 206, 206, 208, 208, 215, 215, 217, 217, 220, 220, 222, 222, 224, 224, 227, 227, 228, 228, 228, 228, 231, 231, 248, 248, 258, 258, 263, 263, 283, 283, 293, 293, 303, 303, 315, 315, 326, 326, 343, 343], "q = (1/2, 0, 0)": [35, 35, 38, 38, 58, 58, 63, 63, 65, 65, 71, 71, 73, 73, 83, 83, 84, 84, 91, 91, 94, 94, 99, 99, 112, 112, 119, 119, 136, 136, 142, 142, 150, 150, 156, 156, 156, 156, 174, 174, 198, 198, 204, 204, 206, 206, 211, 211, 211, 211, 213, 213, 222, 222, 224, 224, 226, 226, 227, 227, 229, 229, 231, 231, 237, 237, 248, 248, 256, 256, 261, 261, 281, 281, 286, 286, 312, 312, 315, 315, 327, 327, 334, 334], "q = (1/2, 0, 1/2)": [45, 45, 47, 47, 49, 49, 52, 52, 75, 75, 79, 79, 81, 81, 82, 82, 84, 84, 92, 92, 93, 93, 94, 94, 102, 102, 105, 105, 142, 142, 144, 144, 149, 149, 152, 152, 167, 167, 171, 171, 203, 203, 204, 204, 205, 205, 207, 207, 211, 211, 213, 213, 222, 222, 224, 224, 228, 228, 228, 228, 228, 228, 231, 231, 240, 240, 244, 244, 258, 258, 261, 261, 281, 281, 286, 286, 310, 310, 313, 313, 332, 332, 334, 334], "q = (0, 1/2, 1/2)": [79, 79, 79, 79, 83, 83, 84, 84, 94, 94, 95, 95, 99, 99, 101, 101, 108, 108, 113, 113, 114, 114, 116, 116, 122, 122, 134, 134, 151, 151, 153, 153, 162, 162, 165, 165, 180, 180, 181, 181, 185, 185, 187, 187, 218, 218, 218, 218, 222, 222, 224, 224, 231, 231, 233, 233, 236, 236, 238, 238, 239, 239, 240, 240, 254, 254, 255, 255, 258, 258, 262, 262, 268, 268, 269, 269, 283, 283, 286, 286, 300, 300, 303, 303], "q = (1/2, 1/2, 1/2)": [79, 79, 79, 79, 83, 83, 83, 83, 95, 95, 95, 95, 102, 102, 102, 102, 109, 109, 109, 109, 116, 116, 116, 116, 128, 128, 128, 128, 152, 152, 152, 152, 164, 164, 164, 164, 181, 181, 181, 181, 189, 189, 189, 189, 213, 213, 213, 213, 222, 222, 222, 222, 234, 234, 234, 234, 235, 235, 235, 235, 246, 246, 246, 246, 250, 250, 250, 250, 261, 261, 261, 261, 268, 268, 268, 268, 286, 286, 286, 286, 302, 302, 302, 302], "q = (0, 1/2, 0)": [79, 79, 79, 79, 82, 82, 83, 83, 92, 92, 94, 94, 100, 100, 106, 106, 107, 107, 109, 109, 116, 116, 122, 122, 125, 125, 127, 127, 151, 151, 153, 153, 162, 162, 167, 167, 179, 179, 181, 181, 185, 185, 187, 187, 217, 217, 219, 219, 222, 222, 222, 222, 229, 229, 232, 232, 238, 238, 239, 239, 241, 241, 242, 242, 247, 247, 254, 254, 260, 260, 263, 263, 268, 268, 272, 272, 282, 282, 286, 286, 300, 300, 302, 302], "q = (1/2, 1/2, 0)": [79, 79, 79, 79, 83, 83, 83, 83, 92, 92, 92, 92, 104, 104, 104, 104, 112, 112, 112, 112, 117, 117, 117, 117, 125, 125, 125, 125, 152, 152, 152, 152, 165, 165, 165, 165, 181, 181, 181, 181, 188, 188, 188, 188, 213, 213, 213, 213, 221, 221, 221, 221, 231, 231, 231, 231, 239, 239, 239, 239, 245, 245, 245, 245, 251, 251, 251, 251, 259, 259, 259, 259, 270, 270, 270, 270, 285, 285, 285, 285, 301, 301, 301, 301]}, "dispersion_cm-1": {"(ζ, 0, 0)": {"ζ = 0": [0, 0, 0, 51, 57, 58, 61, 64, 66, 67, 71, 74, 75, 78, 81, 86, 86, 86, 86, 89, 93, 94, 97, 108, 113, 115, 119, 127, 129, 136, 148, 148, 150, 151, 151, 153, 159, 165, 171, 175, 192, 196, 203, 205, 206, 207, 207, 208, 209, 215, 215, 220, 220, 222, 222, 224, 224, 226, 227, 227, 228, 230, 231, 231, 231, 232, 243, 250, 253, 260, 262, 264, 281, 286, 287, 294, 302, 308, 315, 320, 327, 330, 331, 336], "ζ = 1/4*": [18, 20, 33, 49, 54, 58, 59, 61, 62, 65, 75, 75, 77, 78, 80, 81, 86, 89, 89, 90, 94, 95, 96, 101, 114, 114, 116, 122, 135, 137, 142, 148, 149, 151, 151, 155, 157, 163, 170, 175, 196, 198, 203, 204, 206, 206, 206, 209, 210, 214, 215, 218, 221, 222, 224, 224, 225, 227, 227, 227, 228, 229, 231, 231, 234, 234, 243, 252, 254, 258, 262, 262, 280, 285, 286, 289, 306, 311, 315, 318, 327, 328, 332, 335], "ζ = 1/2": [35, 35, 38, 38, 58, 58, 63, 63, 65, 65, 71, 71, 73, 73, 83, 83, 84, 84, 91, 91, 94, 94, 99, 99, 112, 112, 119, 119, 136, 136, 142, 142, 150, 150, 156, 156, 156, 156, 174, 174, 198, 198, 204, 204, 206, 206, 211, 211, 211, 211, 213, 213, 222, 222, 224, 224, 226, 226, 227, 227, 229, 229, 231, 231, 237, 237, 248, 248, 256, 256, 261, 261, 281, 281, 286, 286, 312, 312, 315, 315, 327, 327, 334, 334]}, "(0, ζ, 0)": {"ζ = 0": [0, 0, 0, 51, 57, 58, 61, 64, 66, 67, 71, 74, 75, 78, 81, 86, 86, 86, 86, 89, 93, 94, 97, 108, 111, 115, 119, 124, 127, 136, 148, 148, 150, 150, 151, 153, 158, 159, 171, 175, 192, 196, 205, 206, 207, 207, 208, 209, 214, 215, 218, 220, 220, 222, 222, 224, 224, 226, 227, 227, 228, 230, 231, 231, 231, 239, 243, 253, 259, 260, 262, 264, 282, 286, 287, 294, 302, 308, 315, 323, 327, 328, 331, 336], "ζ = 1/4*": [57, 60, 67, 70, 71, 72, 74, 77, 79, 79, 88, 89, 91, 93, 94, 96, 97, 100, 102, 108, 115, 115, 116, 122, 135, 136, 137, 139, 141, 142, 142, 143, 151, 151, 152, 155, 158, 160, 160, 161, 184, 192, 192, 193, 210, 213, 217, 217, 220, 222, 224, 224, 226, 227, 229, 229, 229, 231, 235, 236, 236, 237, 240, 244, 244, 245, 251, 254, 255, 258, 262, 266, 272, 273, 278, 279, 294, 297, 298, 310, 311, 311, 317, 319], "ζ = 1/2": [79, 79, 79, 79, 82, 82, 83, 83, 92, 92, 94, 94, 100, 100, 106, 106, 107, 107, 109, 109, 116, 116, 122, 122, 125, 125, 127, 127, 151, 151, 153, 153, 162, 162, 167, 167, 179, 179, 181, 181, 185, 185, 187, 187, 217, 217, 219, 219, 222, 222, 222, 222, 229, 229, 232, 232, 238, 238, 239, 239, 241, 241, 242, 242, 247, 247, 254, 254, 260, 260, 263, 263, 268, 268, 272, 272, 282, 282, 286, 286, 300, 300, 302, 302]}, "(0, 0, ζ)": {"ζ = 0": [0, 0, 0, 51, 57, 58, 61, 64, 66, 67, 71, 74, 75, 78, 81, 86, 86, 86, 86, 89, 93, 94, 97, 108, 111, 118, 121, 124, 127, 136, 148, 149, 150, 150, 151, 153, 158, 159, 171, 175, 192, 203, 205, 206, 207, 207, 208, 209, 215, 215, 215, 218, 220, 220, 222, 222, 224, 224, 226, 227, 227, 228, 230, 231, 231, 231, 239, 252, 259, 260, 262, 264, 282, 286, 287, 294, 301, 308, 314, 315, 323, 331, 336, 349], "ζ = 1/4*": [15, 18, 30, 43, 49, 59, 65, 66, 66, 70, 71, 72, 75, 77, 81, 82, 83, 85, 87, 89, 94, 96, 97, 98, 112, 115, 122, 123, 129, 132, 147, 147, 151, 153, 155, 155, 160, 160, 171, 174, 193, 203, 204, 205, 206, 207, 207, 208, 215, 215, 216, 218, 220, 221, 221, 222, 224, 224, 226, 227, 228, 228, 229, 229, 231, 231, 243, 251, 258, 259, 262, 263, 282, 285, 290, 294, 302, 306, 314, 316, 323, 329, 338, 347], "ζ = 1/2": [30, 30, 35, 35, 59, 59, 64, 64, 70, 70, 71, 71, 72, 72, 79, 79, 83, 83, 88, 88, 95, 95, 100, 100, 108, 108, 125, 125, 129, 129, 144, 144, 154, 154, 158, 158, 161, 161, 171, 171, 198, 198, 204, 204, 206, 206, 208, 208, 215, 215, 217, 217, 220, 220, 222, 222, 224, 224, 227, 227, 228, 228, 228, 228, 231, 231, 248, 248, 258, 258, 263, 263, 283, 283, 293, 293, 303, 303, 315, 315, 326, 326, 343, 343]}}, "density_of_states": {"bin_width_cm-1": 20, "percent_of_modes": [0, 1, 2, 8, 10, 8, 5, 9, 4, 4, 7, 16, 9, 6, 4, 5, 2, 0]}, "mean_frequency_cm-1": 183, "mean_frequency_by_element_cm-1": {"Ba": 93, "Y": 148, "S": 222}, "debye_temperature_of_the_mean_frequency_K": 350, "widest_gap_cm-1": 0, "zero_point_energy_meV_per_atom": 34.0, "vibrational_free_energy_meV_per_atom": {"50 K": 34, "100 K": 30, "200 K": 13, "298 K": -15, "600 K": -144, "1000 K": -373}, "vibrational_entropy_J_per_K_mol_atoms": {"50 K": 3.0, "100 K": 10.1, "200 K": 22.8, "298 K": 31.7, "600 K": 48.5, "1000 K": 61.1}, "isochoric_heat_capacity_J_per_K_mol_atoms": {"50 K": 6.3, "100 K": 14.6, "200 K": 21.3, "298 K": 23.2, "600 K": 24.5, "1000 K": 24.8}, "isochoric_specific_heat_at_298_K_J_per_g_K": 0.366, "mean_on_site_force_constant_N_per_m": {"Ba": 79, "Y": 137, "S": 101}, "rms_displacement_along_one_axis_at_298_K_Å": {"Ba": 0.092, "Y": 0.085, "S": 0.091}, "rms_displacement_along_one_axis_at_0_K_Å": {"Ba": 0.038, "Y": 0.04, "S": 0.052}, "rms_displacement_by_axis_at_298_K_Å": {"Ba": {"a": 0.094, "b": 0.087, "c": 0.097}, "Y": {"a": 0.089, "b": 0.082, "c": 0.085}, "S": {"a": 0.093, "b": 0.087, "c": 0.092}}}, "structure": {"cell": {"a": 12.217, "b": 4.031, "c": 14.492}, "sites": [["Ba", "4c", 0.2424, 0.25, 0.1618], ["Y", "4c", 0.0678, 0.25, 0.3916], ["Y", "4c", 0.0788, 0.25, 0.8984], ["S", "4c", 0.0818, 0.25, 0.5774], ["S", "4c", 0.2925, 0.25, 0.8358], ["S", "4c", 0.3748, 0.25, 0.5234], ["S", "4c", 0.478, 0.25, 0.283]], "relaxed_in": "r²SCAN+rVV10", "starting_structure": "a calculated one from the Materials Project"}, "ground_state": {"method": "r²SCAN+rVV10", "program": "dft", "energy_above_hull_meV_per_atom": 0, "magnetic_order": "none"}, "notes_on_the_results": {"notes": ["The zone's boundary is listed only where a wave doubles the cell. The softest mode there has 40% of its kinetic energy on Y, 33% on Ba and 27% on S, and moves the atoms mostly along a.", "The spectrum has no gap wider than 6 cm⁻¹."]}, "run_times": {"this_property": ["r²SCAN+rVV10 single point, 115 runs: from 22 s (28 atoms, 48 k-points) to 83 s (56 atoms, 24 k-points) on 16 vCPUs (AMD EPYC), summing to 91 min.", "r²SCAN+rVV10 single point, 42 runs (112 atoms, 12 k-points): 70 s to 2.8 min each on 16 vCPUs (AMD EPYC), summing to 78 min.", "r²SCAN DFPT permittivity and Born charges with their ground state (28 atoms, 24 k-points, further k-points of its own for the field's response): 65 s on 16 vCPUs (AMD EPYC).", "phonopy, phonon spectrum and thermal properties from given force constants (28 atoms): 4 s on 4 vCPUs (AMD EPYC).", "phonopy, phonon density of states from given force constants (28 atoms): 2 s on 4 vCPUs (AMD EPYC).", "phonopy, phonon dispersion from given force constants (28 atoms): 2 s on 4 vCPUs (AMD EPYC).", "Together these used 45 vCPU-hours."]}}